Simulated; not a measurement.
{"formula": "CuAl5Se8", "space_group": "P-42m", "property": "electric field gradients and quadrupole couplings", "method": {"name": "r²SCAN", "program": "dft", "known_error": "In our tests on 74 crystals, 83 quadrupole couplings of various elements lay typically 10% from the measured ones, and within 25% four times in five, though small ones can be far off."}, "notes": ["The gradients are for atoms at rest. Vzz is the tensor's principal value of largest size. A coupling is the size of eQVzz/h, for the isotope's tabulated quadrupole moment Q (Stone, IAEA, INDC(NDS)-0833, 2021). A site's number counts its element's sites in the structure's order.", "The remaining notes are on the crystal's structure and ground state.", "r²SCAN puts Cu's and Ag's filled d levels too high, so such a compound's gap is typically 0.6 to 1.1 eV too narrow, and can close."], "caution": "The crystal's structure or ground state is in some doubt; see the notes after the results.", "values": {"sites": {"Cu": {"Vzz_1e21_V_per_m2": -1.8, "asymmetry": 0.0, "Vzz_axis": "along c", "isotope": "63Cu", "quadrupole_coupling_size_MHz": 9.59, "highest_NQR_line_MHz": 4.79}, "Al1": {"Vzz_1e21_V_per_m2": -0.24, "asymmetry": 0.0, "isotope": "27Al", "quadrupole_coupling_size_MHz": 0.864, "highest_NQR_line_MHz": 0.259}, "Al2": {"Vzz_1e21_V_per_m2": -1.89, "asymmetry": 0.49, "isotope": "27Al", "quadrupole_coupling_size_MHz": 6.68, "highest_NQR_line_MHz": 1.92}, "Se1": {"Vzz_1e21_V_per_m2": -16.6, "asymmetry": 0.17}, "Se2": {"Vzz_1e21_V_per_m2": -19.3, "asymmetry": 0.55}}}, "structure": {"cell": {"a": 5.46, "c": 11.188}, "sites": [["Cu", "1a", 0, 0, 0], ["Al", "1b", 0.5, 0.5, 0.5], ["Al", "4m", 0, 0.5, 0.2462], ["Se", "4n", 0.2391, 0.2391, 0.3827], ["Se", "4n", 0.2575, 0.2575, 0.8759]], "relaxed_in": "r²SCAN", "starting_structure": "a guess, made by putting other elements into another crystal's structure, and relaxing or resizing it with learned potentials"}, "ground_state": {"method": "r²SCAN", "program": "dft", "energy_above_hull_meV_per_atom": 8, "magnetic_order": "none"}, "notes_on_the_results": {"notes": ["By Löwdin's projections, Cu's d orbitals hold 9.84 electrons, and dxy + dx²−y² − (dxz + dyz)/2 − dz² is −0.02, with z along the axis of Vzz. These counts move charge from anions to cations, so they compare only between sites with like neighbours, and to about 0.03 electron. A positive imbalance makes Vzz more positive, but uneven p orbitals, which aren't counted, often outweigh it.", "The remaining notes are on the crystal's structure and ground state.", "The crystal lies 8 meV per atom above another structure of this formula, one built by analogy with a form of CuIn₅Te₈, in space group C2."]}, "run_times": {"this_property": ["r²SCAN single point with electric field gradients (14 atoms, 128 k-points): 25 s on 4 vCPUs (AMD EPYC).", "r²SCAN single point (14 atoms, 128 k-points): 37 s on 4 vCPUs (AMD EPYC).", "Together these used 4.1 vCPU-minutes."]}}